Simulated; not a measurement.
{"formula": "BaC2O4·2H2O", "space_group": "P2_1/c", "property": "vacancy", "of": {"defect": "C vacancy", "site": ["C", "4e", 0.2086, 0.6994, 0.4206], "charge": 0}, "method": {"name": "r²SCAN+rVV10 supercell, relaxed in a fixed cell", "program": "dft", "known_error": "In 25 pure metals the vacancy's energy was 0.3 eV from the measured one on average and up to 1.1 eV off, and five vacancies other than O's in compounds with a gap were 0.2 to 1.1 eV too low; no alloy or metallic compound was checked, and of magnetic compounds only two oxides, whose O vacancies were 0.3 and 0.9 eV too high."}, "notes": ["It is in a supercell of 104 atoms that repeats every 8.7 Å.", "Only the neutral defect was calculated, though in a crystal with a gap a charged one may cost less.", "An element's sites are numbered in the order in which the structure lists them.", "The remaining notes are on the crystal's structure and ground state.", "The gap in r²SCAN+rVV10 is typically 20 to 30% too narrow, by our tests."], "caution": "Some of these results are doubtful; see the notes after them.", "values": {"formation_energy_with_its_atom_put_in_its_element_eV": 3.02, "the_same_with_no_atom_moved_eV": 8.19, "element_as": "graphite (space group P6_3/mmc)", "change_of_net_moment_muB": 0.0}, "structure": {"cell": {"a": 7.394, "b": 11.011, "c": 6.994, "beta": 105.9}, "sites": [["Ba", "4e", 0.1941, 0.0093, 0.2888], ["H", "4e", 0.2522, 0.2175, 0.9022], ["H", "4e", 0.3632, 0.5227, 0.2747], ["H", "4e", 0.4058, 0.1109, 0.7366], ["H", "4e", 0.4643, 0.242, 0.4653], ["C", "4e", 0.0378, 0.7469, 0.4894], ["C", "4e", 0.2086, 0.6994, 0.4206], ["O", "4e", 0.0125, 0.6412, 0.9954], ["O", "4e", 0.0615, 0.1652, 0.9622], ["O", "4e", 0.2296, 0.5862, 0.4241], ["O", "4e", 0.3107, 0.7237, 0.8687], ["O", "4e", 0.353, 0.2524, 0.8508], ["O", "4e", 0.4199, 0.028, 0.6902]], "relaxed_in": "r²SCAN+rVV10", "starting_structure": "a calculated one from the Materials Project"}, "ground_state": {"method": "r²SCAN+rVV10", "program": "dft", "energy_above_hull_meV_per_atom": 29, "magnetic_order": "none"}, "notes_on_the_results": {"notes": ["Of the sites that DFT relaxed, the cheapest is C2.", "Relaxing moves the nearest atoms: 2 O by between 1.07 Å inwards and 0.01 Å outwards. The distances that shorten by 0.4 Å or more, to under 3.6 Å, are 1 C–O from 2.39 to 1.36 Å, 1 O–O from 2.24 to 1.44 Å, 1 O–O from 2.64 to 2.15 Å, 1 O–O from 3.50 to 2.28 Å, 1 C–O from 3.50 to 2.97 Å, 1 H–O from 2.89 to 2.38 Å and 3 more, which may include new bonds.", "The crystal's gap in r²SCAN+rVV10 is 3.77 eV, and the vacancy leaves 2.0 electrons in it, about 0.7 eV above the valence band. Further filled levels lie up to about 0.2 eV above the valence band.", "A learned potential (PET-OMat) gave DFT its first guesses. It also pushed the atoms around this vacancy to look for other minima, and the lowest that it reached in that way led DFT to the form that counts. Such a search can miss a still lower one. Two further starting structures for DFT had a new bond between two of the vacancy's anions. Those gave no clearly lower form. Also relaxed: C1 from its first guess, 0.04 eV higher (its largest move is O's 1.31 Å, its shortest new contact is C–O at 1.37 Å and its highest filled level lies about 0.7 eV above the valence band); C2 from a starting structure with bonded anions, 0.05 eV higher (its largest move is O's 1.22 Å, its shortest new contact is C–O at 1.37 Å and its highest filled level lies about 0.8 eV above the valence band); C2 from its first guess, 0.07 eV higher (its largest move is O's 0.99 Å, its shortest new contact is C–O at 1.36 Å and its highest filled level lies about 0.8 eV above the valence band); C1 from a pushed guess, 0.12 eV higher.", "The crystal lies above a mixture that has elemental C, so C's chemical potential in it may be above the element's, which would raise the energy by as much."]}, "run_times": {"this_property": ["The learned potential PET-OMat, relaxations of a supercell with a vacancy (103 atoms, 2 defect positions): 7.2 min on 16 vCPUs (AMD EPYC).", "r²SCAN+rVV10 relaxation in a fixed cell, 9 runs (6 k-points): from 30 s (104 atoms, 6 steps) to 64 s (103 atoms, 16 steps) on 16 vCPUs (AMD EPYC), summing to 6.5 min.", "r²SCAN+rVV10 single point, 25 runs: from 8 s (52 atoms, 12 k-points) to 34 s (103 atoms, 6 k-points, spin-polarised) on 16 vCPUs, summing to 10 min.", "r²SCAN+rVV10 single point (103 atoms, 6 k-points, spin-polarised): 2.9 min on 4 vCPUs (Intel Xeon).", "Together these used 6.6 vCPU-hours.", "Its runs, timed or not, include those on the perfect crystal, but not any shared ones behind its element's energy."]}}